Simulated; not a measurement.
{"formula": "Y3Ni4Sn2", "space_group": "C2/m", "property": "orbital make-up of the electronic states", "method": {"name": "r²SCAN, with Löwdin's projections of the states", "program": "our DFT code", "known_error": "In our tests on 61 crystals, our DFT code and VASP agreed within 0.05 eV on a centre and 1 point on a share nine times in ten, but another choice of orbitals often changes a share by 10 to 60% of itself, and typically moves a centre by 0.1 eV, or by 0.3 for an early metal's d and 0.7 for a metal's p."}, "notes": ["Our DFT code projects the states on free atoms' orbitals, made orthogonal by Löwdin's method, and our own script averages over energy, so counts and shares are approximate.", "A shell's centre is the mean energy of the middle 80% of its filled states, over all its element's atoms, and its marks are the means around their 10% and 90% points. Its count includes its share of the bonds, so a formally empty shell has one too.", "Energies are from the Fermi level, and states are counted down to −12 eV, or −17 for Y 4d, Sn 5s and Sn 5p. A shell may have gaps between its marks, so its centre is a mean and needn't be a level. Weight in a distant band can pull a mark far out, and the centre too.", "Densities of states are of both spins, and are converged to about 5%, except beside narrow peaks and in dips. Those at the Fermi level are averaged over about 0.1 eV, so beside a steep edge they take in its tail.", "The rest of the states lies in shells that aren't named, such as most elements' outer s, or in no orbital, as between the atoms. Most metals' empty p shells aren't projected on, so their neighbours' counts and shares take in part of that weight.", "The d shell of Y is wide enough to take in part of the neighbours' states, so its weight in the filled states and at the Fermi level can be too high.", "These states are calculated without spin–orbit coupling, which would split Sn 5p."], "values": {"filled_shells": {"Y 4d": {"electrons_per_atom": 2.1, "centre_eV": -2.3, "lower_mark_eV": -5.7, "upper_mark_eV": -0.4}, "Ni 3d": {"electrons_per_atom": 8.9, "centre_eV": -1.85, "lower_mark_eV": -2.9, "upper_mark_eV": -0.9}, "Sn 5s": {"electrons_per_atom": 1.3, "centre_eV": -8.32, "lower_mark_eV": -9.3, "upper_mark_eV": -4.7}, "Sn 5p": {"electrons_per_atom": 3.2, "centre_eV": -3.18, "lower_mark_eV": -5.2, "upper_mark_eV": -0.7}}, "states_at_the_fermi_level_per_eV_per_atom": 0.54, "mean_states_per_eV_per_atom_in_ranges_from_the_fermi_level": {"−1.5 to 0 eV": 1.06, "−0.3 to 0 eV": 0.7, "0 to 0.3 eV": 0.65, "0 to 1.5 eV": 0.69}, "shares_at_the_fermi_level_percent": {"Ni 3d": 39, "Y 4d": 34, "Sn 5p": 15, "Sn 5s": 1, "the rest": 11}, "states_at_the_fermi_level_per_eV_per_atom_of_its_element": {"Y 4d": 0.56, "Ni 3d": 0.48, "Sn 5s": 0.017, "Sn 5p": 0.38}}, "structure": {"cell": {"a": 9.851, "b": 4.242, "c": 8.378, "beta": 95.9}, "sites": [["Y", "2a", 0, 0, 0], ["Y", "4i", 0.3712, 0, 0.6172], ["Ni", "4i", 0.0764, 0, 0.6215], ["Ni", "4i", 0.2665, 0, 0.9172], ["Sn", "4i", 0.3274, 0, 0.2197]], "relaxed_in": "r²SCAN", "starting_structure": "a calculated one from the Alexandria database"}, "ground_state": {"method": "r²SCAN", "program": "our DFT code", "energy_above_hull_meV_per_atom": 76, "magnetic_order": "none"}, "notes_on_the_results": {"notes": ["Within 1.5 eV of the Fermi level the density of states, per eV and atom and averaged over about 0.1 eV, is highest (2.05) at −1.25 eV. It stays above half of that from −2.73 to −0.83 eV, which reaches beyond those 1.5 eV. Within 1.5 eV of the Fermi level it is lowest (0.54) at +0.05 eV."]}, "run_times": {"this_property": ["Our DFT code, r²SCAN single point with density of states (9 atoms, 405 k-points, 2,312-point k-mesh for the density of states): 36 s on 16 vCPUs (AMD EPYC)."]}}